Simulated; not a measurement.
{"formula": "Zr5Pb3Te", "space_group": "P6_3/mcm", "property": "orbital make-up of the electronic states", "method": {"name": "r²SCAN, with Löwdin's projections of the states", "program": "our DFT code", "known_error": "In our tests on 61 crystals, our DFT code and VASP agreed within 0.05 eV on a centre and 1 point on a share nine times in ten, but another choice of orbitals often changes a share by 10 to 60% of itself, and typically moves a centre by 0.1 eV, or by 0.3 for an early metal's d and 0.7 for a metal's p."}, "notes": ["Our DFT code projects the states on free atoms' orbitals, made orthogonal by Löwdin's method, and our own script averages over energy, so counts and shares are approximate.", "A shell's centre is the mean energy of the middle 80% of its filled states, over all its element's atoms, and its marks are the means around their 10% and 90% points. Its count includes its share of the bonds, so a formally empty shell has one too.", "Energies are from the Fermi level, and states are counted down to −17 eV. A shell may have gaps between its marks, so its centre is a mean and needn't be a level. Weight in a distant band can pull a mark far out, and the centre too.", "Densities of states are of both spins, and are converged to about 5%, except beside narrow peaks and in dips. Those at the Fermi level are averaged over about 0.1 eV, so beside a steep edge they take in its tail.", "The rest of the states lies in shells that aren't named, such as most elements' outer s, or in no orbital, as between the atoms. Most metals' empty p shells aren't projected on, so their neighbours' counts and shares take in part of that weight.", "These states are calculated without spin–orbit coupling, which would split Pb 6p and Te 5p."], "structure": {"cell": {"a": 8.842, "c": 6.193}, "sites": [["Zr", "4d", "1/3", "2/3", 0], ["Zr", "6g", 0.2765, 0, 0.25], ["Pb", "6g", 0.6105, 0, 0.25], ["Te", "2b", 0, 0, 0]], "relaxed_in": "r²SCAN", "starting_structure": "a calculated one from the Materials Project"}, "values": {"filled_shells": {"Zr 4d": {"electrons_per_atom": 3.1, "centre_eV": -1.9, "lower_mark_eV": -5.9, "upper_mark_eV": -0.4}, "Pb 6s": {"electrons_per_atom": 1.5, "centre_eV": -9.37, "lower_mark_eV": -10.1, "upper_mark_eV": -7.2}, "Pb 6p": {"electrons_per_atom": 3.0, "centre_eV": -2.7, "lower_mark_eV": -4.8, "upper_mark_eV": -1.3}, "Te 5s": {"electrons_per_atom": 1.6, "centre_eV": -13.24, "lower_mark_eV": -14.3, "upper_mark_eV": -9.2}, "Te 5p": {"electrons_per_atom": 4.2, "centre_eV": -4.98, "lower_mark_eV": -7.2, "upper_mark_eV": -1.9}}, "states_at_the_fermi_level_per_eV_per_atom": 0.29, "mean_states_per_eV_per_atom_in_ranges_from_the_fermi_level": {"−1.5 to 0 eV": 0.71, "−0.3 to 0 eV": 0.38, "0 to 0.3 eV": 0.37, "0 to 1.5 eV": 0.74}, "shares_at_the_fermi_level_percent": {"Zr 4d": 86, "Pb 6p": 5, "Te 5p": 3, "the rest": 5}, "states_at_the_fermi_level_per_eV_per_atom_of_its_element": {"Zr 4d": 0.45, "Pb 6s": 0.002, "Pb 6p": 0.043, "Te 5s": 0.002, "Te 5p": 0.08}}, "ground_state": {"method": "r²SCAN", "program": "our DFT code", "energy_above_hull_meV_per_atom": 35, "magnetic_order": "none"}, "notes_on_the_results": {"notes": ["Within 1.5 eV of the Fermi level the density of states, per eV and atom and averaged over about 0.1 eV, is highest (1.10) at +1.35 eV. Within 1.5 eV of the Fermi level it is lowest (0.28) at +0.05 eV."]}, "run_times": {"this_property": ["Our DFT code, r²SCAN single point with density of states (18 atoms, 150 k-points, 891-point k-mesh for the density of states): 40 s on 16 vCPUs (AMD EPYC)."]}}